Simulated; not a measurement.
{"formula": "VSe3", "space_group": "P2_1/m", "property": "relaxed structure and formation energy", "method": {"name": "r²SCAN+rVV10", "program": "dft", "known_error": "On layered crystals in our tests, it missed measured formation enthalpies by 0.08 eV per atom and volumes by 1.9% on average. Its competing phases and elements may have used any of our builds. Put on one zero, their energies agreed within 0.13 meV per atom in nine of ten, but about one magnetic run in fifty ended in another state."}, "notes": ["The hull is built from a list of measured and predicted phases of these elements, in the same method. Most of those were relaxed by a learned potential and then loosely by DFT, which in a few left the potential's cell as it was.", "In our tests the cohesive energies of 22 transition metals missed by 0.4 eV per atom on average, and a compound carries its elements' errors in proportion.", "The states at the Fermi level are averaged over about 0.1 eV.", "A label such as V1 counts that element's sites, in the structure's order.", "The formation energy is relative to bcc V and trigonal Se.", "Without a U, r²SCAN+rVV10 can turn an insulating sulfide or selenide with moments into a metal, as r²SCAN did GaV₄S₈ in our tests, though most such metals had no gap in HSE06 either.", "r²SCAN+rVV10 can give a metal moments that are too large, or that the real one lacks, and can choose the wrong order."], "caution": "Some of these results are doubtful; see the notes after them.", "structure": {"cell": {"a": 9.854, "b": 3.375, "c": 15.349, "beta": 108.36}, "sites": [["V", "2e", 0.1507, 0.25, 0.1167], ["V", "2e", 0.1792, 0.25, 0.7919], ["V", "2e", 0.7968, 0.25, 0.4635], ["Se", "2e", 0.023, 0.25, 0.2442], ["Se", "2e", 0.0553, 0.25, 0.5902], ["Se", "2e", 0.0542, 0.25, 0.9341], ["Se", "2e", 0.2504, 0.25, 0.425], ["Se", "2e", 0.4079, 0.25, 0.5756], ["Se", "2e", 0.6737, 0.25, 0.0968], ["Se", "2e", 0.6741, 0.25, 0.9138], ["Se", "2e", 0.6924, 0.25, 0.28], ["Se", "2e", 0.7026, 0.25, 0.7655]], "relaxed_in": "r²SCAN+rVV10", "before_relaxation": {"source": "a guess, made by putting other elements into another crystal's structure, and relaxing or resizing it with learned potentials", "space_group": "P2_1/m", "cell": {"a": 10.137, "b": 3.386, "c": 15.678, "beta": 108.6}, "sites": [["V", "2e", 0.14, 0.25, 0.1151], ["V", "2e", 0.1907, 0.25, 0.8074], ["V", "2e", 0.8058, 0.25, 0.459], ["Se", "2e", 0.0099, 0.25, 0.2383], ["Se", "2e", 0.0491, 0.25, 0.5871], ["Se", "2e", 0.0557, 0.25, 0.936], ["Se", "2e", 0.2464, 0.25, 0.4316], ["Se", "2e", 0.3939, 0.25, 0.5788], ["Se", "2e", 0.6619, 0.25, 0.0861], ["Se", "2e", 0.6851, 0.25, 0.9121], ["Se", "2e", 0.7013, 0.25, 0.2748], ["Se", "2e", 0.7246, 0.25, 0.7694]]}}, "values": {"formation_energy_eV_per_atom": -0.578, "energy_above_hull_meV_per_atom": 66, "cohesive_energy_eV_per_atom": 3.84, "band_gap_eV": 0.0, "states_at_fermi_level_per_eV_per_atom": 0.36, "unenhanced_sommerfeld_coefficient_mJ_per_K2_per_mol_of_atoms": 0.85, "density_g_per_cm3": 5.92, "volume_Å3_per_atom": 20.19, "magnetic_order": "antiferromagnetic", "kind_of_order_is_decided_in_this_method": true, "net_moment_μB_per_formula_unit": 0.0, "dimensions_of_bonding": 2, "is_polar": false, "nearest_neighbours_Å": {"Se–Se": 2.34, "V–Se": 2.51}, "neighbours": {"V1 and V3": "8 Se at 2.53 to 2.68 Å", "V2": "8 Se at 2.51 to 2.95 Å", "Se1": "3 V (2 at 2.54 and 1 at 2.64 Å) and 1 Se at 2.97 Å", "Se2 and Se3": "4 V at 2.53 to 2.95 Å", "Se4 and Se7": "2 Se (1 at 2.34 to 2.38 and 1 at 2.81 to 2.97 Å) and 2 V at 2.55 to 2.56 Å", "Se5 and Se9": "1 Se at 2.34 to 2.38 Å and 2 V at 2.55 to 2.56 Å", "Se6": "2 V at 2.51 Å and 2 Se at 2.76 and 2.81 Å", "Se8": "3 V (2 at 2.56 and 1 at 2.68 Å) and 1 Se at 2.76 Å"}, "shortest_distances_of_other_pairs_Å": {"V–V": 3.38}, "lowest_mixture_of_other_formulas": [{"formula": "V2Se9", "space_group": "C2/c", "share_of_atoms": 0.664, "formation_energy_eV_per_atom": -0.471, "structure_is_from": "the Materials Project"}, {"formula": "V5Se8", "space_group": "C2/m", "share_of_atoms": 0.336, "formation_energy_eV_per_atom": -0.987, "structure_is_from": "the Materials Project"}], "energy_above_that_mixture_meV_per_atom": 66}, "notes_on_the_results": {"notes": ["DFT reaches this structure both by itself and after a learned potential has taken the relaxation's first steps. No distortion of lower symmetry was looked for, except any that an order of spins or orbitals brings, so the crystal may be unstable against one.", "Through their 8 Se, V1 and V3 each share faces with 2 V, edges with 4 V, and a corner with 1 V. Through its 8 Se, V2 shares faces with 2 V, edges with 4 V, and corners with 2 V.", "The strongest bonds, judged by their lengths, form layers, and the shortest contact between those is Se–Se at 3.41 Å.", "Another structure of this formula, one built by analogy with a form of TaSe₃, in space group P2_1/m too but with its atoms arranged differently, lies 18 meV per atom below the crystal. That structure has a formation energy of −0.596 eV per atom and 21.8 Å³ per atom, and is listed with 16 atoms in its primitive cell. On its own mesh of k-points, that structure's gap is zero in r²SCAN+rVV10 (a full calculation may find another magnetic order, and a gap that differs by about 1 eV).", "In its magnetic order, a distortion shifts atoms by up to 0.01 Å, which is averaged out in the structure that is given."]}, "run_times": {"relaxation_and_ground_state": ["The learned potential PET-OMat, first guess at the structure, which DFT may not use (24 atoms): 12 s on 4 vCPUs (AMD EPYC).", "r²SCAN+rVV10 single point, 65 runs: from 16 s (24 atoms, 96 k-points, light settings) to 3.3 min (48 atoms, 60 k-points, spin-polarised, light settings) on 16 vCPUs (AMD EPYC), summing to 71 min.", "r²SCAN+rVV10 relaxation, 9 runs (spin-polarised): from 35 s (24 atoms, 30 k-points, 7 steps) to 8.7 min (48 atoms, 48 k-points, 16 steps) on 16 vCPUs (AMD EPYC), summing to 30 min.", "r²SCAN+rVV10 single point with band energies (48 atoms, 120 k-points, bands at 124 k-points, spin-polarised): 6.7 min on 16 vCPUs (AMD EPYC).", "Together these used 29 vCPU-hours."]}}